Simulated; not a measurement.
{"formula": "PbMoO4", "space_group": "I4_1/a", "property": "a U for most anions' p and metals' d shells, and the gap", "method": {"name": "ACBN0, starting from the crystal as relaxed in r²SCAN", "program": "Octopus 16.4; Quantum ESPRESSO 7.5", "run_in": "PBEsol+U by ACBN0", "as_run": ["Octopus calculated a U, less its J, for each shell below, from its own orbitals and occupations by ACBN0, self-consistently in PBEsol, without spin or spin–orbit coupling and with no atom moved."], "by_quantity": ["band gap: PBEsol with ACBN0's U's"], "in_general": "ACBN0 gives most anions' p shells and most metals' filled or filling d shells a U, from their Hartree–Fock energy, self-consistently in PBEsol without spin–orbit coupling. Its orbitals aren't orthogonalised, which can change gaps by 1 eV. A magnet starts from its ground state's order, and its orbitals' states aren't searched. On 67 crystals, four magnetic, our tests missed measured gaps by 0.5 eV on average, and by up to 2.4. Octopus calculates the U's and the bands, and Quantum ESPRESSO checks the gap with the same U's. Our own scripts read the gaps from them."}, "notes": ["Octopus calculated a U, less its J, for each shell below, from its own orbitals and occupations by ACBN0, self-consistently in PBEsol, without spin or spin–orbit coupling and with no atom moved.", "Hubbard U: Mo 4d 0.79, Pb 5d 14.50 and O 2p 7.57 eV. No other shell gets one. A state counts towards a U by its share on that shell, so the U is smaller, often by half, where the shell's band mixes with another.", "The band edges were sought on the k-mesh, and at the ground state's own edges and nearest valleys."], "values": {"band_gap_by_ACBN0_in_eV": 2.73, "mean_U_of_the_most_electronegative_anion's_p_shell_by_ACBN0_in_eV": 7.6}, "structure": {"origin_choice": 2, "cell": {"a": 5.455, "c": 12.067}, "sites": [["Pb", "4a", 0, 0.25, 0.125], ["Mo", "4b", 0, 0.25, 0.625], ["O", "16f", 0.1385, 0.0165, 0.7063]], "relaxed_in": "r²SCAN", "starting_structure": "a measured one from the Crystallography Open Database"}, "notes_on_the_results": {"notes": ["Band gap: those U's give 2.73 eV (Quantum ESPRESSO, which checks it, gives 2.73 eV). It is indirect, and the least direct one is 2.87 eV. In plain PBEsol, on the same structure, the gap is 2.68 eV."]}, "run_times": {"this_calculation": ["Octopus, PBEsol ACBN0 self-consistent DFT+U ground state with a second run without U (12 atoms, 32 k-points, 42×32×42 real-space grid): 22 min on 16 vCPUs (AMD EPYC)."]}}